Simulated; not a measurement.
{"fragment": "SiH2Cl2", "formula": "SiH2Cl2", "covered_by": "N(CH3)2*, 6 in the cell, or 3.9 a nm²", "face": "NbSi₂(10-12)", "about": "Part of a network of reactions for the thermal atomic layer deposition of NbSi2 on itself. The slab was cut from the crystal at rev-vdW-DF2's lattice (a = 4.810, c = 6.607 Å), and is 7.6 Å thick, with its lowest 52% of atoms held and Si outermost. In rev-vdW-DF2 it had the lowest surface energy, by only 1 to 3%, of 24 endings of 6 low-index faces that aren't polar, each in its smallest cell, at chemical potentials midway between those of the film's equilibria with its two neighbouring solids. In rev-vdW-DF2's tests of this slab with Cl, CO and an adatom, a finer k-mesh than the energies' moved an energy of adsorption by up to 0.006 eV (0.5%), a wider cell (where the site was the same) by 0.01 eV (1.0%), and more held layers by 0.03 eV (2.5%), where the percentages are of those energies' mean size.", "method": "Plane-wave PAW DFT in our DFT code. rev-vdW-DF2 made the structures and vibrations, from starts that learned potentials proposed, and r²SCAN+rVV10, optB88-vdW and RPBE are single points on those structures. optB88-vdW is close kin to rev-vdW-DF2, so their agreement shows little. RPBE has no dispersion, so it binds large fragments too weakly, to the slab and to each other. A star marks what is adsorbed. Energies are electronic, with no zero-point energy unless they say so. PET-MAD ran with D3 dispersion. The slab is Nb27Si60, with its lowest 45 atoms held, in a cell of 1.53 nm² by 27.5 Å, with a dipole correction. Its k-mesh is 2×2 shifted for structures and 3×3 shifted for energies, which are extrapolated from a Gaussian smearing of 0.2 eV. Each energy had a search for lower electronic states. rev-vdW-DF2's also tested for a magnet, and the other methods have spin only where it found one. In a bond or a structure the slab's atoms are marked (s) and the layer's (l), and z is from the slab's highest atom under the layer alone. Atoms count as bonded within 1.22 times the sum of their covalent radii plus 0.1 Å, and hollows of different stacking aren't told apart. Wavenumbers are with the slab held still, so by the reduced mass the stretch of a bond to one of its atoms is too low, by up to about half where that atom is much the lighter. The layer is held still too, so the stretch of a heavy atom's bond to one of its light atoms can be several times too low. The layer's copies are spectators, and whatever the equation names is added to them. Every structure has that same count, which stay whole on the slab but are arranged anew, and its energy is taken against the layer alone, as its own search arranged it, which needn't be the lowest way. What is added can squeeze the spectators into the rest of a small cell, which can cost more than on a wide face at this coverage. Only a metal atom that is added, bare or in a complex, may bond to spectators, and not if one of its ligands is their like. Any other bond to one counts as another species, and so as another step. Whether such a layer would form, or last at a process's temperature, isn't tested here.", "the_layer_alone_in_rev-vdW-DF2": {"copies_by_their_bonds": {"N to 1 Nb and 1 Si": 3, "N to 1 Si": 3}}, "known_errors": ["Against 9 binding energies of H, O and small molecules on Ru, Rh and Ir, derived from measurements, the mean absolute error was 0.33 eV (29% of the mean size) in rev-vdW-DF2, 0.49 (43%) in r²SCAN+rVV10, 0.33 (29%) in optB88-vdW and 0.29 (25%) in RPBE. In rev-vdW-DF2, all of them were too strong. RPBE's error is mostly that of NH₃ and two alkanes, which it binds too weakly or not at all. In rev-vdW-DF2, 7 differences between them of over 0.2 eV (0.61 on average) were 25% off, and 100% had the right sign. So rev-vdW-DF2 missed our pass mark (0.2 eV and 25%, with differences under 50% off and 85% right in sign). Trends between faces are barely tested. No measured case had a halogen, a precursor or a large ligand, or was on Mo or a compound.", "That check is of clean faces. Among spectators only two values were checked, water's binding among O on Ru and CO's barrier to burning among O on Rh (with 0.44 of a layer, against the measured 0.5), and the mean absolute error was 0.18 eV (20% of the mean size) in rev-vdW-DF2, 0.33 (37%) in r²SCAN+rVV10, 0.18 (21%) in optB88-vdW and 0.27 (30%) in RPBE. These are too few for a pass.", "A lower arrangement may exist. A fragment that is no step's reactant has seldom had such a start.", "Of 161 random states and tops on covered faces, a search twice as long from another seed found one lower by over 0.1 eV for 29 (18%), by 1.12 eV at most, and only a higher one for 25. It found one for 1 of the 2 that had none.", "In 14 random cases with no spin in the narrower cells, VASP's r²SCAN+rVV10 gave the saddles' heights over their two ends within 0.008 eV of this program's on average (1.0% of their mean size), and 0.04 eV at worst."], "search": "The learned potential PET-MAD relaxed 56 starts, and then 32 changes to the lowest. The starts brought the free molecule down onto the layer or into a hole in it, or took its poses from the clean face, so a lower form may lie behind a barrier. Some were set aside, as it broke up (9 starts); one of the slab's atoms left its site (1 start). Another learned potential relaxed the lowest again. DFT relaxed 5 of the proposed structures.", "reaction": "SiH2Cl2(g) → SiH2Cl2*", "its_energy_eV": {"covered": {"rev-vdW-DF2": -0.36, "r²SCAN+rVV10": -0.38, "optB88-vdW": -0.48, "RPBE": 0.21, "range": "0.69 eV, 193% of their mean size (0.12 eV without RPBE)", "signs": "differ, but only by RPBE's"}, "clean": {"rev-vdW-DF2": -0.94, "r²SCAN+rVV10": -0.94, "optB88-vdW": -0.79, "RPBE": -0.02}}, "rise_from_the_clean_face_eV": {"rev-vdW-DF2": 0.58, "r²SCAN+rVV10": 0.56, "optB88-vdW": 0.31, "RPBE": 0.24, "range": "0.34 eV, 80% of their mean size (0.27 eV without RPBE)", "signs": "agree"}, "entrance": {"about": "A rough estimate of what it costs to get through the layer. PET-MAD pressed the molecule through the layer onto the slab and lifted it off in several ways, and DFT relaxed only the highest point of the lowest one or two, with the height of its centre held and springs that keep its bonds from stretching far, which can raise it. A point whose layer then moved by over 0.8 Å is passed over, so the easiest way in may be lower. It lay 2.4 Å from the slab. That is no saddle, it includes any rearranging of the layer, and the factor has no entropy. In rev-vdW-DF2 it takes 0.7 eV/Å to hold it there, so it's on a steep slope, and the top lies elsewhere. The layer moved by up to 0.5 Å in that relaxation, so a point further in may lie higher.", "above_the_free_molecule_eV": {"rev-vdW-DF2": 0.24, "r²SCAN+rVV10": 0.21, "optB88-vdW": 0.16, "RPBE": 1.7, "range": "1.54 eV, 267% of their mean size (0.08 eV without RPBE)", "signs": "agree"}, "°C": [200, 300, 400], "log10_Boltzmann_factor": {"rev-vdW-DF2": [-2.5, -2.1, -1.8], "r²SCAN+rVV10": [-2.3, -1.9, -1.6], "optB88-vdW": [-1.7, -1.4, -1.2], "RPBE": [-18.1, -15.0, -12.7], "range": [16.4, 13.6, 11.5], "range_without_RPBE": [0.8, 0.7, 0.6]}}, "in_rev-vdW-DF2": {"bonded": "it lies clear of the slab", "bonded_on_the_clean_face": "Si to 2 Nb and 1 Si; H to 1 Nb (×2)", "bonds_to_the_slab_Å": "none, and the nearest contact is 3.52 Å", "own_bonds_Å": {"Cl1–Si2": 2.06, "Si2–H3": 1.48, "Si2–H4": 1.48, "Si2–Cl5": 2.06}, "bader_charge_e": -0.01, "bader_charges_e": {"Cl1": -0.75, "Si2": 2.74, "H3": -0.63, "H4": -0.62, "Cl5": -0.74}, "work_function_eV": {"the_layer_alone": 3.46, "with_it": 3.73}, "wavenumbers_cm-1": "15 32 36 43 50 88 179 495 548 583 700 836 906 2189 2213", "to_the_nearest_spectators_Å": ["Si2–H(l) 2.92", "H3–H(l) 2.99", "Cl1–H(l) 3.11"], "structure_Å": "Cl1 0.00 0.00 5.22; Si2 0.77 -1.58 4.14; H3 -0.25 -2.65 4.11; H4 1.17 -1.09 2.80; Cl5 2.45 -2.30 5.11; H(l) 0.96 -3.65 2.09; H(l) -1.77 -4.89 2.83; H(l) -0.71 1.33 2.50"}, "notes": ["SiH2Cl2* is bound differently on the clean face (Si to 2 Nb and 1 Si; H to 1 Nb (×2)), so the two faces' values are of unlike states."], "doubts": ["Some of these results are doubtful; see the notes after them."], "notes_on_the_results": {"doubts": ["In rev-vdW-DF2 1 of 5 starts of SiH2Cl2* didn't stay as they were. The lowest of those became SiHCl2* + H*, 0.32 eV above the given state, which may be short-lived.", "On PET-MAD 10 of 56 starts of SiH2Cl2* broke up, so it may split where it reaches the slab, as most of those starts put it in a ready hole in the layer. Its state is only the lowest that stayed whole.", "In rev-vdW-DF2 1 of 3 starts of SiH2Cl2* on the clean face didn't stay as they were. The lowest of those became SiHCl2* + H*, 0.22 eV above the given state, which may be short-lived."]}, "run_times": ["a search for a fragment's layers with the learned potential PET-MAD (195 atoms): 8,173 s on 16 vCPUs (AMD EPYC).", "anneals by molecular dynamics, and relaxations with a learned potential, and not DFT (141 atoms): 118 s on one shared H100.", "relaxations with a learned potential, and not DFT, 2 runs (141 to 146 atoms): 2 to 3 s each on one shared H100.", "rev-vdW-DF2 relaxation of a slab in our DFT code, 9 runs (141 to 146 atoms): 140 to 886 s each on 16 vCPUs (AMD EPYC, Intel Xeon).", "rev-vdW-DF2 single point on a slab in our DFT code, with a search for lower electronic states, 6 runs (141 to 146 atoms): 25 to 735 s each on 16 vCPUs (AMD EPYC, Intel Xeon).", "a search for a fragment's poses with the learned potential PET-MAD (92 atoms): 770 s on 16 vCPUs (AMD EPYC).", "a search for a fragment's poses among spectators with the learned potential PET-MAD (146 atoms): 1,533 s on 16 vCPUs (AMD EPYC).", "r²SCAN+rVV10 single point on a slab in our DFT code, with a search for lower electronic states, 4 runs (141 to 146 atoms): 207 to 468 s each on 16 vCPUs (AMD EPYC, Intel Xeon).", "optB88-vdW single point on a slab in our DFT code, with a search for lower electronic states, 4 runs (141 to 146 atoms): 76 to 150 s each on 16 vCPUs (AMD EPYC, Intel Xeon).", "RPBE single point on a slab in our DFT code, with a search for lower electronic states, 4 runs (141 to 146 atoms): 41 to 79 s each on 16 vCPUs (AMD EPYC, Intel Xeon).", "rev-vdW-DF2 force constants of an adsorbate by finite differences in our DFT code (146 atoms): 641 s on 16 vCPUs (AMD EPYC).", "rev-vdW-DF2 relaxation with a molecule's height held in our DFT code, with the learned potential PET-MAD choosing the steps, 2 runs (146 atoms): 114 to 148 s each on 16 vCPUs (AMD EPYC)."]}